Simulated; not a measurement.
{"property": "hyperfine couplings of a paramagnetic defect, as ESR and ENDOR would see them", "host": "θ-Al₂O₃", "formula": "Al2O3", "defect": "N on a site of O next to a vacancy of Al", "symbol": "N_O–v_Al", "charge": -1, "spin_S": "1/2", "lies_on": "site 1 of Al's 2 kinds (4 O at a mean 1.77 Å in the crystal) and site 3 of O's 3 kinds (3 Al at a mean 1.79 Å in the crystal)", "method": "Every coupling is calculated by DFT, and not measured, in the plane-wave PAW program VASP 6.6.1 (a patched build), with the tensors as in Szász, Hornos, Marsman and Gali (Phys. Rev. B 88, 075202). Each is under its method's name: the screened hybrid HSE06; DD-PBE0, an unscreened hybrid with a share of 1/ε∞ = 0.332 of exact exchange (with ε∞ from r²SCAN in our DFT code); the meta-GGA r²SCAN; or the GGA PBEsol. With less exact exchange a trapped carrier tends to spread further. The cell has 190 sites, on r²SCAN's lattice from our DFT code, with the Γ point alone, a cutoff of 400 eV and the PAW files Al_GW, N and O. The starting structure and the spin came from an earlier search over sites, shapes and spins, in r²SCAN and HSE06 in our DFT code. HSE06 relaxed it at that spin, aiming at forces under 0.05 eV/Å. Each method was then made self-consistent at that one structure and spin, from HSE06's orbitals. The contact term includes VASP's perturbative term for the core's polarisation at N and O, which VASP finds with a GGA's potential in every method. It leaves out the frozen core's polarisation at Al. The calculation is scalar-relativistic, with no spin–orbit coupling, and so has no g shift and no orbital term. It has no vibrations either. Nuclear spins, moments and abundances are from EasySpin's table, after Stone (IAEA INDC(NDS)-0658 and 0650).", "lab_check": "For nuclei other than transition-metal guests' own, the method passed its check against 73 measured couplings of 45 centres: HSE06's median error in a coupling's size was 7%, with 65 within 30%. DD-PBE0's was 7%, r²SCAN's 10% and PBEsol's 19%. HSE06's median error in 16 measured quadrupole couplings' sizes was 8%, and 58 of 71 centres had the point group of their source's model. Signs weren't checked, and many of the measured values were read from abstracts or from others' tables. Another 8 measured centres have no finished calculation.", "known_error": "In tests in HSE06 on a few centres, the largest coupling of the atom with the most spin changed by up to 7% in a cell twice as large (5 centres, in SiC, AlN, Si₃N₄ and HfO₂), by up to 3% with a higher cutoff and finer grids (9 centres), and by under 1% when relaxed further (10). In the first two of those tests, weaker couplings changed by up to 11% and 6%. All of those were at the Γ point. For five more centres in smaller cells of InGaZnO₄, In₂O₃ and ZnO, three of them at a mean-value point, the higher cutoff and finer grids changed none by over 4%. In narrower gaps the spin reaches further, and the errors are larger: for Se⁺ in Si, in PBEsol, 512 sites on a mesh changed the nearest Si's coupling by about 20%, and a weaker one by over a factor of two. Each PAW file was tested on a few small radicals or free ions, against all-electron X2C in PySCF in the same functional, with the coupling's operator by our own code. Each isotope below has VASP's error in a for the worst test with s-like spin, and for the worst with pure p or d spin, whose a comes from polarisation alone, where there was such a test. Those errors are percentages of the all-electron HSE06 value, and a positive one lies on the side away from zero. With p or d spin, much of r²SCAN's and PBEsol's difference from HSE06 in a is this error in the core's treatment, so b and the atoms' spins compare the functionals more fairly. The field gradients weren't tested in that way. Quadrupole couplings of B, Zn, Ga, Ge and In may be somewhat off. Searching 61 defects again, with three times the random moves, found a lower state at 7 of their 183 stable charges (4%).", "definitions": "Couplings are for H = S·A·I, with the state's whole spin S, and include the sign of the isotope's magnetic moment. The isotropic part a is the contact term. The axial part b is half of the dipolar principal value of largest size, so an axial tensor has a + 2b along its axis and a − b across it. At g = 2, 28.0 MHz splits a line by 1 mT. Vzz is the electric field gradient's principal value of largest size, and η is |Vxx − Vyy|/|Vzz|. In the methods other than HSE06, b and Vzz are from the principal values whose axes lie nearest to HSE06's. An atom's spin is the net spin, in electrons, of all the space that is nearer to it than to any other atom, so a vacancy's is shared among its neighbours. The parts by angular momentum are those within its PAW sphere, which misses much of a diffuse orbital and can take in some of a neighbour's. Places are in Å from the defect's middle. They and the axes are in the Cartesian frame of the primitive cell below. A small v is a vacancy.", "notes": ["In the search this charge was never the lowest, at any Fermi level in the gap, so it would be seen only out of equilibrium, as after light or irradiation.", "The quadrupole coupling of Al may be somewhat too small, through its PAW file."], "structure_in_HSE06": {"in_words": "One Al lies between the sites, with 5 O at 1.82 to 1.97 Å and 1 N at 2.02 Å. One Al lies between the sites, with 6 O at 1.79 to 2.32 Å. One N lies 0.67 Å from a 3-fold site of O, with 1 O at 1.35 Å and 2 Al at 1.89 to 2.02 Å. A 4-fold site of Al is empty, 1.64 Å from the Al, 4.55 Å from the Al and 1.24 Å from the N. A 4-fold site of Al is empty, 1.85 Å from the Al, 1.97 Å from the Al and 3.60 Å from the N. A 4-fold site of Al is empty, 4.39 Å from the Al, 1.53 Å from the Al and 5.95 Å from the N. Of the host's other atoms, these have drawn apart: Al–O from 1.87 to 2.78 Å. A host's atom between the sites, with an empty site beside it, has sometimes just swung aside, with its bonds whole.", "atoms_as_element_x_y_z_spin": ["Al -0.45 0.24 0.92 0.00", "Al 0.28 0.22 -2.10 0.00", "N -0.33 -0.97 2.53 0.59", "O 0.15 -0.37 3.64 0.31", "O -0.16 1.47 -0.52 0.00", "O 1.89 0.15 -1.33 0.00", "O -0.18 -1.18 -0.31 0.00", "O 0.44 -1.27 -3.17 0.00", "O 0.46 1.63 -3.23 0.00", "O -1.49 0.19 -2.56 0.00", "O -0.84 1.64 2.00 0.00", "O 1.48 0.21 1.09 0.02", "Al 0.29 -2.76 2.50 0.01", "O -2.40 0.10 0.70 0.00", "O 2.91 0.18 -4.41 0.00", "Al -2.82 -1.26 1.90 0.02"]}, "spin_on_all_atoms_by_element": {"HSE06": {"Al": 0.03, "N": 0.59, "O": 0.38}, "DD-PBE0": {"Al": 0.03, "N": 0.6, "O": 0.37}, "r²SCAN": {"Al": 0.03, "N": 0.58, "O": 0.39}, "PBEsol": {"Al": 0.04, "N": 0.54, "O": 0.42}}, "isotopes": {"¹⁴N": {"I": "1", "γ/2π_MHz/T": 3.078, "Q_barn": 0.02044, "natural_abundance_percent": 99.632, "tests_on_radicals": {"with s-like spin": {"all_electron_a_in_HSE06_MHz": 127, "VASP's_error_percent": {"HSE06": 2, "r²SCAN": 13, "PBEsol": 5}}, "with pure p spin": {"all_electron_a_in_HSE06_MHz": 26.2, "VASP's_error_percent": {"HSE06": 6, "r²SCAN": 67, "PBEsol": 22}}, "VASP's_error_in_b_in_HSE06_percent": 3}}, "²⁷Al": {"I": "5/2", "γ/2π_MHz/T": 11.103, "Q_barn": 0.1466, "natural_abundance_percent": 100.0, "tests_on_radicals": {"with s-like spin": {"all_electron_a_in_HSE06_MHz": 640, "VASP's_error_percent": {"HSE06": -1, "r²SCAN": -5, "PBEsol": 0}}, "with pure p spin": {"all_electron_a_in_HSE06_MHz": -118, "VASP's_error_percent": {"HSE06": 4, "r²SCAN": 11, "PBEsol": -4}}, "VASP's_error_in_b_in_HSE06_percent": 0}}, "¹⁷O": {"I": "5/2", "γ/2π_MHz/T": -5.774, "Q_barn": -0.0256, "natural_abundance_percent": 0.038, "tests_on_radicals": {"with s-like spin": {"all_electron_a_in_HSE06_MHz": -275, "VASP's_error_percent": {"HSE06": 3, "r²SCAN": 15, "PBEsol": 6}}, "with pure p spin": {"all_electron_a_in_HSE06_MHz": -58.8, "VASP's_error_percent": {"HSE06": 5, "r²SCAN": 69, "PBEsol": 19}}, "VASP's_error_in_b_in_HSE06_percent": 2}}}, "about_the_shells": "No symmetry was imposed on the runs. The approximate point group has those of the crystal's operations that keep the nearby atoms within 0.07 Å (0.2 Å in a flexible network, if its bonds match), and the main spins and their couplings within 15%, in HSE06 or on a mesh if one was run. Spins and tensors are averaged over it, since the supercell and its k-point often have less symmetry than the defect. Where they split like nuclei by more than that, the group found is too low. A shell is the nuclei of one element that lie about as far from the defect's middle and whose principal values match within about 5% of the largest, by symmetry or by chance. Its values are their mean, and its place, neighbours and axis are those of one of them. Only the defect's own atoms, those with the most spin and the most strongly coupled are given, and none that lies nearly as close to the defect's image in the next cell. The values are for one frozen structure, whose spin can be gathered on fewer atoms than ESR finds. A real centre that hops or tunnels between like distortions shows their average, and one on another of the host's sites may differ.", "approximate_point_group": "C1", "shells": [{"nucleus": "¹⁴N", "count": 1, "role": "the defect's own and the one with the most spin in HSE06", "place_Å": "-0.33 -0.97 2.53", "neighbours": "1 O at 1.35 Å and 2 Al at 1.89 to 2.02 Å", "spin_on_each_atom": {"HSE06": 0.589, "DD-PBE0": 0.605, "r²SCAN": 0.585, "PBEsol": 0.538}, "spin_in_its_sphere_in_HSE06": {"s": 0.015, "p": 0.387}, "isotropic_a_MHz": {"HSE06": 22.0, "DD-PBE0": 25.2, "r²SCAN": 38.5, "PBEsol": 13.1}, "core's_part_of_a_in_HSE06_MHz": -30.4, "axial_b_MHz": {"HSE06": 31.0, "DD-PBE0": 31.8, "r²SCAN": 31.5, "PBEsol": 27.7}, "principal_values_in_HSE06_MHz": [84.0, -9.6, -8.41], "axis_of_b_in_HSE06": "0.91 0.08 -0.41", "quadrupole_coupling_eQVzz/h_MHz": {"HSE06": -5.79, "DD-PBE0": -5.87, "r²SCAN": -5.91, "PBEsol": -5.46}, "η_in_HSE06": 0.72}, {"nucleus": "²⁷Al", "count": 1, "role": "the defect's own", "place_Å": "-0.45 0.24 0.92", "from_the_nearest_atom_with_the_most_spin_Å": 2.02, "neighbours": "5 O at 1.82 to 1.97 Å and 1 N at 2.02 Å", "spin_on_each_atom": {"HSE06": 0.001, "DD-PBE0": 0.0, "r²SCAN": -0.001, "PBEsol": 0.002}, "spin_in_its_sphere_in_HSE06": {"s": -0.001, "p": -0.001, "d": 0.001}, "isotropic_a_MHz": {"HSE06": -12.1, "DD-PBE0": -12.9, "r²SCAN": -14.2, "PBEsol": -10.3}, "axial_b_MHz": {"HSE06": 1.35, "DD-PBE0": 1.34, "r²SCAN": 1.2, "PBEsol": 1.33}, "principal_values_in_HSE06_MHz": [-13.7, -13.2, -9.4], "axis_of_b_in_HSE06": "0.34 -0.57 0.75", "quadrupole_coupling_eQVzz/h_MHz": {"HSE06": -5.52, "DD-PBE0": -5.58, "r²SCAN": -5.26, "PBEsol": -5.26}, "η_in_HSE06": 0.98}, {"nucleus": "²⁷Al", "count": 1, "role": "the defect's own", "place_Å": "0.28 0.22 -2.10", "from_the_nearest_atom_with_the_most_spin_Å": 4.82, "neighbours": "5 O at 1.79 to 2.06 Å", "spin_on_each_atom": {"HSE06": 0.0, "DD-PBE0": 0.0, "r²SCAN": 0.0, "PBEsol": 0.0}, "isotropic_a_MHz": {"HSE06": 0.06, "DD-PBE0": 0.05, "r²SCAN": 0.04, "PBEsol": 0.02}, "axial_b_MHz": {"HSE06": 0.15, "DD-PBE0": 0.15, "r²SCAN": 0.15, "PBEsol": 0.14}, "principal_values_in_HSE06_MHz": [0.35, -0.1, -0.09], "axis_of_b_in_HSE06": "-0.07 -0.23 0.97", "quadrupole_coupling_eQVzz/h_MHz": {"HSE06": -13.5, "DD-PBE0": -13.6, "r²SCAN": -12.9, "PBEsol": -13.0}, "η_in_HSE06": 0.66}, {"nucleus": "¹⁷O", "count": 1, "place_Å": "0.15 -0.37 3.64", "from_the_nearest_atom_with_the_most_spin_Å": 1.35, "neighbours": "1 N at 1.35 Å and 1 Al at 1.95 Å", "spin_on_each_atom": {"HSE06": 0.308, "DD-PBE0": 0.302, "r²SCAN": 0.304, "PBEsol": 0.317}, "spin_in_its_sphere_in_HSE06": {"s": 0.006, "p": 0.252}, "isotropic_a_MHz": {"HSE06": -35.8, "DD-PBE0": -41.1, "r²SCAN": -49.9, "PBEsol": -18.0}, "core's_part_of_a_in_HSE06_MHz": 44.6, "axial_b_MHz": {"HSE06": -54.8, "DD-PBE0": -54.5, "r²SCAN": -53.3, "PBEsol": -53.3}, "principal_values_in_HSE06_MHz": [-145, 20.2, 17.8], "axis_of_b_in_HSE06": "0.92 0.01 -0.38", "quadrupole_coupling_eQVzz/h_MHz": {"HSE06": -12.2, "DD-PBE0": -12.4, "r²SCAN": -12.3, "PBEsol": -11.5}, "η_in_HSE06": 0.63}, {"nucleus": "²⁷Al", "count": 1, "place_Å": "0.29 -2.76 2.50", "from_the_nearest_atom_with_the_most_spin_Å": 1.89, "neighbours": "3 O at 1.74 to 1.78 Å and 1 N at 1.89 Å", "spin_on_each_atom": {"HSE06": 0.008, "DD-PBE0": 0.007, "r²SCAN": 0.006, "PBEsol": 0.01}, "spin_in_its_sphere_in_HSE06": {"s": -0.002, "d": 0.004}, "isotropic_a_MHz": {"HSE06": -15.8, "DD-PBE0": -17.3, "r²SCAN": -17.7, "PBEsol": -12.6}, "axial_b_MHz": {"HSE06": 2.28, "DD-PBE0": 2.27, "r²SCAN": 2.2, "PBEsol": 2.24}, "principal_values_in_HSE06_MHz": [-18.6, -17.5, -11.2], "axis_of_b_in_HSE06": "0.28 0.96 -0.09", "quadrupole_coupling_eQVzz/h_MHz": {"HSE06": 11.2, "DD-PBE0": 11.2, "r²SCAN": 10.7, "PBEsol": 11.0}, "η_in_HSE06": 0.33}, {"nucleus": "¹⁷O", "count": 1, "place_Å": "1.48 0.21 1.09", "from_the_nearest_atom_with_the_most_spin_Å": 2.59, "neighbours": "4 Al at 1.90 to 1.95 Å", "spin_on_each_atom": {"HSE06": 0.018, "DD-PBE0": 0.017, "r²SCAN": 0.022, "PBEsol": 0.025}, "spin_in_its_sphere_in_HSE06": {"s": 0.001, "p": 0.014}, "isotropic_a_MHz": {"HSE06": -9.02, "DD-PBE0": -9.14, "r²SCAN": -10.5, "PBEsol": -8.59}, "core's_part_of_a_in_HSE06_MHz": 2.34, "axial_b_MHz": {"HSE06": -3.38, "DD-PBE0": -3.22, "r²SCAN": -4.0, "PBEsol": -4.21}, "principal_values_in_HSE06_MHz": [-15.8, -5.67, -5.62], "axis_of_b_in_HSE06": "0.69 0.54 -0.47", "quadrupole_coupling_eQVzz/h_MHz": {"HSE06": 2.74, "DD-PBE0": 2.76, "r²SCAN": 2.64, "PBEsol": 2.57}, "η_in_HSE06": 0.64}, {"nucleus": "¹⁷O", "count": 1, "place_Å": "-2.87 -2.73 2.99", "from_the_nearest_atom_with_the_most_spin_Å": 3.12, "neighbours": "3 Al at 1.76 to 1.89 Å", "spin_on_each_atom": {"HSE06": 0.014, "DD-PBE0": 0.014, "r²SCAN": 0.016, "PBEsol": 0.019}, "spin_in_its_sphere_in_HSE06": {"s": 0.001, "p": 0.011}, "isotropic_a_MHz": {"HSE06": -4.17, "DD-PBE0": -4.19, "r²SCAN": -5.17, "PBEsol": -4.27}, "core's_part_of_a_in_HSE06_MHz": 1.84, "axial_b_MHz": {"HSE06": -2.51, "DD-PBE0": -2.42, "r²SCAN": -2.91, "PBEsol": -2.99}, "principal_values_in_HSE06_MHz": [-9.19, -1.68, -1.64], "axis_of_b_in_HSE06": "0.84 0.52 -0.18", "quadrupole_coupling_eQVzz/h_MHz": {"HSE06": 2.74, "DD-PBE0": 2.75, "r²SCAN": 2.55, "PBEsol": 2.5}, "η_in_HSE06": 0.35}, {"nucleus": "¹⁷O", "count": 1, "place_Å": "1.50 -2.77 1.20", "from_the_nearest_atom_with_the_most_spin_Å": 2.89, "neighbours": "4 Al at 1.78 to 2.03 Å", "spin_on_each_atom": {"HSE06": 0.009, "DD-PBE0": 0.009, "r²SCAN": 0.01, "PBEsol": 0.011}, "spin_in_its_sphere_in_HSE06": {"s": 0.001, "p": 0.007}, "isotropic_a_MHz": {"HSE06": -4.51, "DD-PBE0": -4.55, "r²SCAN": -5.09, "PBEsol": -4.33}, "core's_part_of_a_in_HSE06_MHz": 1.08, "axial_b_MHz": {"HSE06": -1.68, "DD-PBE0": -1.64, "r²SCAN": -1.9, "PBEsol": -1.86}, "principal_values_in_HSE06_MHz": [-7.87, -2.84, -2.81], "axis_of_b_in_HSE06": "-0.58 0.68 0.45", "quadrupole_coupling_eQVzz/h_MHz": {"HSE06": -1.13, "DD-PBE0": -1.13, "r²SCAN": -1.06, "PBEsol": -1.04}, "η_in_HSE06": 0.41}], "agreement_between_methods": {"about": "Each is against HSE06. The overlap is 1 − Σ|s − s′|/Σ(|s| + |s′|) over all atoms, and is 1 where their spins are the same. The counts and the mean are over the shells above that have a principal value of 5 MHz or more in HSE06, and the mean is of the changes' sizes, in the principal value whose axis lies nearest to that of HSE06's largest.", "DD-PBE0": {"overlap_of_the_atoms'_spins": 0.99, "shells_with_the_same_sign_of_a": "7 of 7", "same_strongest_shell": true, "mean_change_in_the_largest_principal_value_percent": 4}, "r²SCAN": {"overlap_of_the_atoms'_spins": 0.99, "shells_with_the_same_sign_of_a": "7 of 7", "same_strongest_shell": true, "mean_change_in_the_largest_principal_value_percent": 15}, "PBEsol": {"overlap_of_the_atoms'_spins": 0.95, "shells_with_the_same_sign_of_a": "7 of 7", "same_strongest_shell": true, "mean_change_in_the_largest_principal_value_percent": 12}}, "host_crystal": {"space_group": "C2/m", "primitive_cell_Å": ["0.0000 2.9100 0.0000", "-1.3533 0.0000 5.4554", "5.9045 -1.4550 -0.0128"], "supercell_matrix": [[4, -1, 0], [1, -1, -2], [3, 2, 1]], "nearest_image_Å": 12.9}, "run_times": ["a rough start in PBEsol or PBEsol+U, an HSE06 relaxation, and the couplings in HSE06 and then in the three other methods, in VASP (189 atoms): 7,138 s on 16 vCPUs (Intel Xeon)."]}